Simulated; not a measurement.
{"formula": "Na2Co(HPO3)2", "space_group": "P2_12_12_1", "property": "a calculation that gave no result", "of": {"calculation": "magnetocrystalline anisotropy", "settings": {"functional": "r2SCAN", "self-consistent": false}}, "method": {"name": "magnetocrystalline anisotropy, for the crystal as relaxed in r²SCAN+U (U = 2.3 eV on Co)", "program": "dft"}, "notes": ["The remaining notes are on the crystal's structure and ground state.", "In our tests on oxides, the gap in r²SCAN with a U missed measured ones by 0.5 eV on average, and was about as often too wide as too narrow.", "r²SCAN+U can choose the wrong magnetic order, or give one to a crystal that really has none.", "With a U, an order of the d orbitals can distort a crystal far more than it really does."], "caution": "The crystal's structure or ground state is in some doubt; see the notes after the results.", "structure": {"cell": {"a": 5.398, "b": 9.114, "c": 12.054}, "sites": [["Na", "4a", 0.2294, 0.0252, 0.4043], ["Na", "4a", 0.2472, 0.4236, 0.2815], ["Co", "4a", 0.2452, 0.1152, 0.1616], ["H", "4a", 0.2408, 0.753, 0.4213], ["H", "4a", 0.2491, 0.7626, 0.0676], ["P", "4a", 0.2348, 0.2501, 0.6838], ["P", "4a", 0.2454, 0.6237, 0.4839], ["O", "4a", 0.0088, 0.5392, 0.4559], ["O", "4a", 0.0178, 0.8203, 0.7943], ["O", "4a", 0.0271, 0.4624, 0.9451], ["O", "4a", 0.0477, 0.6529, 0.2183], ["O", "4a", 0.2403, 0.3305, 0.1055], ["O", "4a", 0.2467, 0.9044, 0.2323]], "relaxed_in": "r²SCAN+U (U = 2.3 eV on Co)", "starting_structure": "a measured one from the Crystallography Open Database"}, "ground_state": {"method": "r²SCAN+U", "program": "dft", "energy_above_hull_meV_per_atom": 12, "magnetic_order": "antiferromagnetic"}, "notes_on_the_results": {"notes": ["The anisotropy is not settled, since the spins' response to spin–orbit coupling comes out unstable. An unstable response may be the method's fault, or the calculated collinear order may be no minimum.", "The remaining notes are on the crystal's structure and ground state.", "The crystal's relaxation began in space group Pnma with 52 atoms in the primitive cell, and didn't keep that symmetry.", "The lowest calculated mixture of competing phases rests on the fitted energy of Co, with which that metal's compounds are usually off by 0.1 eV for each of its atoms, and seldom by over 0.3. Alloys and other metal-rich compounds of Co are left out in r²SCAN+U, and one of them might lower the mixture."]}, "run_times": {"this_calculation": ["r²SCAN single point with force-theorem magnetic anisotropy, stopped by an error, 3 runs (52 atoms, 30 k-points, spin-polarised): 3.7 to 8.0 min each on 16 vCPUs (AMD EPYC), summing to 17 min."]}}